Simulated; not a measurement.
{"formula": "Ba4SrAu2O8", "space_group": "I4/mmm", "property": "band gap", "method": {"name": "HSE06, without phonons or spin–orbit coupling, but for the values that name the coupling", "program": "dft", "known_error": "In our one test on a compound with trivalent Cu, Ag or Au, the mixed-valent AgO, HSE06's gap was a few tenths of an eV narrower than the measured one, though it often overstates other metals' gaps between d levels."}, "notes": ["If this gap lies between the filled and the empty d levels of Au, excitations within that shell can absorb light far below it.", "The change that spin–orbit coupling makes to the gap is from HSE06 made self-consistent with it.", "Coordinates of k are in the reciprocal axes of the conventional cell."], "structure": {"cell": {"a": 8.555, "c": 6.987}, "sites": [["Ba", "8h", 0.2773, 0.2773, 0], ["Sr", "2a", 0, 0, 0], ["Au", "4d", 0, 0.5, 0.25], ["O", "16n", 0, 0.2614, 0.231]], "relaxed_in": "r²SCAN", "starting_structure": "a calculated one, made by putting other elements into a structure from the Materials Project or the Crystallography Open Database and relaxing it with the learned potential PET-OMat"}, "values": {"band_gap_eV": 2.8, "gap_type": "direct", "valence_top_at": "zone-boundary point k = (1, 0, 0)", "conduction_bottom_at": "zone-boundary point k = (1, 0, 0)", "least_direct_gap_eV": 2.8, "band_gap_with_spin_orbit_eV": 2.84, "least_direct_gap_with_spin_orbit_eV": 2.84}, "ground_state": {"method": "r²SCAN", "program": "dft", "energy_above_hull_meV_per_atom": 37, "band_gap_eV": 1.59, "band_gap_with_spin_orbit_eV": 1.62, "magnetic_order": "none"}, "notes_on_the_results": {"notes": ["In hindsight, the test on AgO probably shows no error of HSE06's."]}, "run_times": {"this_property": ["HSE06 single point with band energies, 2 runs (15 atoms): 19 s (3×3×3 k-mesh, bands at 1 k-point) and 28 s (32 k-points, bands at 2 k-points) on 16 vCPUs (AMD EPYC).", "HSE06+SOC single point with band energies (15 atoms, 3×3×3 k-mesh, bands at 1 k-point): 81 s on 32 vCPUs (AMD EPYC).", "Together these used 56 vCPU-minutes."]}}